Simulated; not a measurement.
{"material": "GdSi on GaP(001)", "family": "semiconductors under one contact", "design": {"semiconductor": "GaP", "face": "(001)", "contact": "GdSi"}, "name": "GdSi on GaP(001)", "semiconductor": "GaP", "semiconductor_face": "(001)", "contact": "GdSi", "contact_structure": "FeB type", "contact_space_group": "Pnma", "spin": "none, so any magnetic order is left out", "terminating_element": null, "segregated_element": null, "method": "Periodic cells of alternating semiconductor and contact, each with two interfaces and its own orientation of the contact, which takes the strain. The learned potential PET-MAD chose each cell's endings and arrangement. Our DFT code then relaxed all but the semiconductor's middle in r²SCAN (PAW, 480 eV). A barrier joins r²SCAN's Fermi level to the bulk's HSE06 band edges through the electrostatic potential in that middle, with spin–orbit coupling in the valence edge. It and the interface energy are means of the cell's two interfaces. The interface energy is against the bulk semiconductor and the strained contact, whose strain energy is the learned potential's, at the chemical potentials given, which are in the middle of any range that is left free, and against the pure element for any added atoms. That with no reservoir has each cell at the potentials that favour it least, of those that the two crystals allow. A relaxation has settled once its forces are under 0.12 eV/Å and the next step promises under 0.03 eV, or once they are under 0.35 eV/Å and two steps have gained under 0.03 eV.", "check_against_measurements": {"summary": "The calculated electron barriers were compared with 84 published values, for cleanly laid metals and a few silicides on 16 semiconductors, and their difference between two semiconductors under one contact was 0.42 eV off (root mean square), or 0.38 eV without two partly finished cases. Diamond, SiC, GaN and ZnO were then set aside, as their barriers had been 0.6 to 1.2 eV off in separate checks of changing the contact, and on the other eleven it was 0.30 eV off, against 0.58 eV for predicting none, with barriers that were 0.16 eV too low on average, and nearly 0.4 eV on ZnS, ZnTe and CdTe. The difference between two contacts on one III–V crystal was worse than predicting none, and so was that between two nitrides or other such compounds on Si or Ge. On Ge, counting a later comparison, six of the seven contacts that were calculated under 0.35 eV measure 0.49 to 0.60. The ordered alloys, InAs, GaSb, AlSb, AlP, BP, BAs, BeTe, CdSe, the polar faces of CdS, compound contacts on any of these but Si and Ge, hole barriers, interface energies and the effect of changing the face are unchecked.", "properties": {"electron barrier": {"bar": "missed, with an error in a change of 0.42 eV, against a bar of 0.40 and 1.50 for predicting no change, once two partly finished cases are counted", "least_change_taken_as_resolved": "0.45 eV"}}, "failed": {"a barrier's change between two contacts on one III–V crystal": "an error in a change of 0.22 eV, against a bar of 0.40 and 0.17 for predicting no change", "a barrier's change between two nitrides or other such compounds on Si or Ge": "an error in a change of 0.36 eV, against a bar of 0.40 and 0.26 for predicting no change"}}, "notes": ["the 4f electrons of Gd are held in the core, as for a trivalent atom", "every interface is clean and at 0 K; the search lets the outer 3 to 4 Å of each crystal mix, which for a reactive metal can take up most or all of the contact, as that may be only 11 Å thick", "the search is short and can miss the lowest arrangement, and the barriers have no image lowering or band bending", "the k-mesh is shifted to leave out the zone's centre, so states at a band's very edge aren't sampled; a negative barrier means that the Fermi level lies in the band, and its size is rough", "VASP supplied the band edges' small steps from the k-mesh to the true extrema, and the spin–orbit shift", "the learned potential was given Y in place of Gd"], "caution": "Some of these results are doubtful; see the notes after them.", "electron_barrier_eV": 0.83, "hole_barrier_eV": 1.4, "hse06_band_gap_eV": 2.23, "interface_energy_J_per_m2": -0.37, "interface_energy_with_no_reservoir_J_per_m2": 0.81, "values_are": "means over the cells", "cells_without_a_result": 0, "barrier_standard_error_eV": 0.21, "barrier_standard_error_is": "from the difference between a cell's two interfaces", "chemical_potentials_against_the_elements_eV": {"Ga": -0.53, "P": -0.53, "Gd": -0.91, "Si": -0.91}, "cells": [{"contact_face": "(001)", "contact_strains_percent": [-0.1, -3.7], "area_angstrom2": 59.4, "formula": "Ga36Gd21P40Si13", "electron_barrier_eV": 0.77, "hole_barrier_eV": 1.46, "interface_energy_J_per_m2": -0.49, "rough_electron_barriers_at_the_semiconductors_upper_and_lower_faces_from_the_field_in_its_middle_eV": [0.39, 1.15], "k_mesh": [4, 4, 1], "largest_force_eV_per_angstrom": 0.107, "relaxation_settled": true, "thickest_mixed_layer_angstrom": 1.6, "contact_atoms": 34, "contact_atoms_over_3.6_angstrom_from_the_semiconductors": 16, "structure_from_the_learned_potential": {"lattice_angstrom": [[7.707, 0.0, 0.0], [0.0, 7.707, 0.0], [2.036, -0.194, 38.696]], "species": ["Gd", "Gd", "Si", "Si", "Si", "Si", "Gd", "Gd", "P", "P", "Gd", "Gd", "Gd", "Gd", "P", "P", "Ga", "Ga", "Ga", "Ga", "P", "P", "P", "P", "Ga", "Ga", "Ga", "Ga", "P", "P", "P", "P", "Ga", "Ga", "Ga", "Ga", "P", "P", "P", "P", "Ga", "Ga", "Ga", "Ga", "P", "P", "P", "P", "Ga", "Ga", "Ga", "Ga", "P", "P", "P", "P", "Ga", "Ga", "Ga", "Ga", "P", "P", "P", "P", "Ga", "Ga", "Ga", "Ga", "P", "P", "P", "P", "Ga", "Ga", "Ga", "Ga", "P", "P", "P", "P", "Ga", "Ga", "Ga", "Ga", "Gd", "P", "P", "Gd", "Gd", "P", "P", "Gd", "Gd", "Si", "Gd", "Si", "Gd", "Si", "Si", "Si", "Gd", "Gd", "Gd", "Gd", "Si", "Si", "Si", "Si", "Gd", "Gd"], "cartesian_positions_angstrom": [[1.931, 3.177, -17.591], [5.782, 3.175, -17.575], [3.858, 1.024, -17.436], [0.002, 1.025, -17.432], [-0.001, 4.863, -16.225], [3.864, 4.863, -16.225], [1.931, 7.049, -16.022], [5.784, 7.048, -16.016], [1.932, 4.27, -14.922], [5.788, 4.235, -14.816], [-0.001, 2.142, -14.503], [3.862, 2.143, -14.503], [0.003, 5.717, -13.354], [3.864, 5.714, -13.352], [1.93, 0.238, -13.176], [5.783, 0.239, -13.16], [3.207, 3.558, -11.685], [0.641, 3.556, -11.688], [0.006, 0.235, -11.484], [3.851, 0.235, -11.484], [3.845, 5.761, -10.408], [0.01, 5.76, -10.406], [3.825, 1.998, -10.042], [0.029, 1.999, -10.041], [5.78, 5.788, -8.988], [1.929, 5.787, -8.972], [5.779, 1.952, -8.749], [1.928, 1.866, -8.683], [5.783, 7.669, -7.514], [1.926, 3.894, -7.51], [5.782, 3.923, -7.502], [1.927, 7.618, -7.456], [3.85, 3.874, -6.127], [3.865, -0.017, -6.117], [0.005, 3.874, -6.126], [-0.009, -0.017, -6.116], [3.854, 5.781, -4.769], [3.854, 1.927, -4.769], [0.0, 5.781, -4.769], [0.0, 1.927, -4.769], [5.781, 1.927, -3.406], [5.781, 5.781, -3.406], [1.927, 1.927, -3.406], [1.927, 5.781, -3.406], [5.781, 3.854, -2.044], [5.781, 0.0, -2.044], [1.927, 3.854, -2.044], [1.927, 0.0, -2.044], [0.0, 0.0, -0.681], [0.0, 3.854, -0.681], [3.854, 0.0, -0.681], [3.854, 3.854, -0.681], [0.0, 1.927, 0.681], [0.0, 5.781, 0.681], [3.854, 1.927, 0.681], [3.854, 5.781, 0.681], [1.927, 5.781, 2.044], [1.927, 1.927, 2.044], [5.781, 5.781, 2.044], [5.781, 1.927, 2.044], [1.927, 0.0, 3.406], [1.927, 3.854, 3.406], [5.781, 0.0, 3.406], [5.781, 3.854, 3.406], [3.854, 3.854, 4.769], [3.854, 0.0, 4.769], [7.708, 3.854, 4.769], [7.708, 0.0, 4.769], [3.873, 5.768, 6.169], [3.877, 1.935, 6.129], [7.675, 5.771, 6.17], [7.69, 1.936, 6.128], [1.928, 1.921, 7.402], [1.922, 5.742, 7.45], [5.787, 1.971, 7.499], [5.771, 5.762, 7.576], [5.782, 0.046, 8.878], [1.923, 7.713, 8.855], [1.93, 3.784, 8.923], [5.796, 3.834, 9.002], [3.88, 0.691, 10.089], [7.682, 0.55, 10.162], [7.688, 3.127, 10.264], [3.902, 3.223, 10.284], [1.873, 5.709, 10.916], [3.942, 7.202, 12.186], [0.125, 7.376, 12.354], [2.039, 1.73, 12.603], [5.887, 1.735, 12.616], [3.882, 3.91, 12.647], [0.166, 3.869, 12.638], [5.899, 5.72, 13.72], [2.043, 5.756, 14.085], [3.947, 0.279, 14.362], [3.971, 2.991, 15.406], [5.967, 0.794, 15.415], [0.101, 3.016, 15.411], [1.968, 0.824, 15.468], [5.9, 4.671, 16.813], [2.035, 4.664, 16.839], [3.978, 6.836, 16.954], [0.109, 6.849, 16.945], [5.897, 1.854, 18.264], [2.039, 1.863, 18.279], [3.969, 4.051, 18.279], [0.109, 4.062, 18.282], [3.965, 0.211, 19.786], [0.114, 0.208, 19.788], [5.896, 5.726, 19.768], [2.039, 5.722, 19.774]]}, "structure_relaxed_in_r2scan": {"lattice_angstrom": [[7.707, 0.0, 0.0], [0.0, 7.707, 0.0], [2.05, -0.222, 38.842]], "species": ["Gd", "Gd", "Si", "Si", "Si", "Si", "Gd", "Gd", "P", "P", "Gd", "Gd", "Gd", "Gd", "P", "P", "Ga", "Ga", "Ga", "Ga", "P", "P", "P", "P", "Ga", "Ga", "Ga", "Ga", "P", "P", "P", "P", "Ga", "Ga", "Ga", "Ga", "P", "P", "P", "P", "Ga", "Ga", "Ga", "Ga", "P", "P", "P", "P", "Ga", "Ga", "Ga", "Ga", "P", "P", "P", "P", "Ga", "Ga", "Ga", "Ga", "P", "P", "P", "P", "Ga", "Ga", "Ga", "Ga", "P", "P", "P", "P", "Ga", "Ga", "Ga", "Ga", "P", "P", "P", "P", "Ga", "Ga", "Ga", "Ga", "Gd", "P", "P", "Gd", "Gd", "P", "P", "Gd", "Gd", "Si", "Gd", "Si", "Gd", "Si", "Si", "Si", "Gd", "Gd", "Gd", "Gd", "Si", "Si", "Si", "Si", "Gd", "Gd"], "cartesian_positions_angstrom": [[1.907, 3.197, -17.632], [5.762, 3.21, -17.604], [3.847, 1.014, -17.528], [-0.021, 1.013, -17.518], [-0.019, 4.885, -16.298], [3.802, 4.895, -16.321], [1.913, 7.04, -16.053], [5.769, 7.023, -16.043], [1.95, 4.258, -14.907], [5.821, 4.237, -14.803], [0.012, 2.158, -14.506], [3.868, 2.168, -14.521], [0.018, 5.72, -13.366], [3.863, 5.718, -13.377], [1.94, 0.246, -13.241], [5.788, 0.227, -13.229], [3.278, 3.583, -11.658], [0.597, 3.584, -11.647], [0.017, 0.22, -11.529], [3.853, 0.218, -11.531], [3.844, 5.751, -10.378], [0.02, 5.751, -10.374], [3.823, 1.972, -10.058], [0.035, 1.973, -10.056], [5.784, 5.79, -9.0], [1.932, 5.801, -8.97], [5.782, 1.95, -8.771], [1.93, 1.859, -8.692], [5.782, 7.673, -7.514], [1.93, 3.893, -7.51], [5.782, 3.917, -7.504], [1.929, 7.623, -7.435], [3.851, 3.87, -6.144], [3.872, -0.016, -6.128], [0.006, 3.87, -6.144], [-0.015, -0.016, -6.128], [3.854, 5.781, -4.769], [3.854, 1.927, -4.769], [0.0, 5.781, -4.769], [0.0, 1.927, -4.769], [5.781, 1.927, -3.406], [5.781, 5.781, -3.406], [1.927, 1.927, -3.406], [1.927, 5.781, -3.406], [5.781, 3.854, -2.044], [5.781, 0.0, -2.044], [1.927, 3.854, -2.044], [1.927, 0.0, -2.044], [0.0, 0.0, -0.681], [0.0, 3.854, -0.681], [3.854, 0.0, -0.681], [3.854, 3.854, -0.681], [0.0, 1.927, 0.681], [0.0, 5.781, 0.681], [3.854, 1.927, 0.681], [3.854, 5.781, 0.681], [1.927, 5.781, 2.044], [1.927, 1.927, 2.044], [5.781, 5.781, 2.044], [5.781, 1.927, 2.044], [1.927, 0.0, 3.406], [1.927, 3.854, 3.406], [5.781, 0.0, 3.406], [5.781, 3.854, 3.406], [3.854, 3.854, 4.769], [3.854, 0.0, 4.769], [7.708, 3.854, 4.769], [7.708, 0.0, 4.769], [3.871, 5.767, 6.151], [3.874, 1.934, 6.12], [7.68, 5.771, 6.159], [7.705, 1.934, 6.12], [1.937, 1.909, 7.434], [1.924, 5.736, 7.478], [5.791, 1.959, 7.486], [5.769, 5.758, 7.575], [5.777, 0.038, 8.841], [1.929, 7.705, 8.855], [1.927, 3.776, 8.924], [5.803, 3.821, 8.966], [3.896, 0.679, 10.109], [7.671, 0.547, 10.156], [7.673, 3.12, 10.292], [3.919, 3.221, 10.283], [1.912, 5.679, 10.986], [3.936, 7.219, 12.181], [0.104, 7.376, 12.329], [2.052, 1.714, 12.636], [5.859, 1.75, 12.6], [3.842, 3.948, 12.622], [0.178, 3.864, 12.612], [5.897, 5.708, 13.667], [1.988, 5.781, 14.104], [3.964, 0.272, 14.369], [3.957, 2.984, 15.393], [5.977, 0.817, 15.442], [0.091, 3.012, 15.376], [1.969, 0.83, 15.503], [5.892, 4.667, 16.823], [2.028, 4.661, 16.871], [3.979, 6.865, 16.994], [0.108, 6.876, 16.95], [5.893, 1.89, 18.297], [2.033, 1.897, 18.326], [3.967, 4.069, 18.297], [0.1, 4.082, 18.316], [3.963, 0.235, 19.832], [0.107, 0.229, 19.812], [5.894, 5.739, 19.807], [2.027, 5.738, 19.819]]}}, {"contact_face": "(100)", "contact_strains_percent": [0.4, -0.1], "area_angstrom2": 89.1, "formula": "Ga48Gd34P54Si24", "electron_barrier_eV": 0.89, "hole_barrier_eV": 1.34, "interface_energy_J_per_m2": -0.25, "rough_electron_barriers_at_the_semiconductors_upper_and_lower_faces_from_the_field_in_its_middle_eV": [0.69, 1.09], "k_mesh": [4, 2, 1], "largest_force_eV_per_angstrom": 0.101, "relaxation_settled": true, "thickest_mixed_layer_angstrom": 2.1, "contact_atoms": 58, "contact_atoms_over_3.6_angstrom_from_the_semiconductors": 40, "structure_from_the_learned_potential": {"lattice_angstrom": [[7.707, 0.0, 0.0], [0.0, 11.561, 0.0], [0.006, -1.34, 38.006]], "species": ["Si", "Si", "Si", "Si", "Si", "Si", "Si", "Si", "Gd", "Gd", "Gd", "Gd", "Gd", "Gd", "Gd", "Gd", "P", "P", "P", "P", "P", "P", "Gd", "Gd", "Ga", "Ga", "Ga", "Ga", "Ga", "Ga", "P", "P", "P", "P", "P", "P", "Ga", "Ga", "Ga", "Ga", "Ga", "Ga", "P", "P", "P", "P", "P", "P", "Ga", "Ga", "Ga", "Ga", "Ga", "Ga", "P", "P", "P", "P", "P", "P", "Ga", "Ga", "Ga", "Ga", "Ga", "Ga", "P", "P", "P", "P", "P", "P", "Ga", "Ga", "Ga", "Ga", "Ga", "Ga", "P", "P", "P", "P", "P", "P", "Ga", "Ga", "Ga", "Ga", "Ga", "Ga", "P", "P", "P", "P", "P", "P", "Ga", "Ga", "Ga", "Ga", "Ga", "Ga", "P", "P", "P", "P", "P", "P", "Ga", "Ga", "Ga", "Ga", "Ga", "Ga", "P", "P", "P", "P", "P", "P", "Gd", "Gd", "Gd", "Gd", "Gd", "Gd", "Gd", "Gd", "Si", "Si", "Si", "Si", "Si", "Si", "Si", "Si", "Gd", "Gd", "Gd", "Gd", "Gd", "Gd", "Gd", "Gd", "Si", "Si", "Si", "Si", "Si", "Si", "Si", "Si", "Gd", "Gd", "Gd", "Gd", "Gd", "Gd", "Gd", "Gd"], "cartesian_positions_angstrom": [[3.844, 4.324, -14.973], [-0.009, 4.34, -14.972], [-0.008, 10.125, -14.912], [3.846, 10.136, -14.865], [5.702, 8.588, -14.423], [1.991, 8.588, -14.423], [5.776, 2.875, -14.345], [1.915, 2.877, -14.346], [5.741, 5.802, -13.338], [1.945, 5.802, -13.335], [5.782, 11.528, -13.119], [1.914, 11.531, -13.121], [-0.007, 8.528, -12.445], [7.698, 3.195, -12.09], [3.846, 3.113, -12.085], [3.846, 8.536, -12.084], [5.818, 1.717, -10.912], [1.874, 1.721, -10.911], [3.851, 5.791, -10.859], [7.707, 5.845, -10.796], [5.941, 9.746, -10.805], [1.755, 9.752, -10.805], [-0.007, 0.149, -9.75], [7.706, 8.125, -9.281], [2.018, 5.594, -9.271], [5.683, 5.597, -9.271], [5.063, 1.895, -8.716], [2.638, 1.893, -8.719], [5.057, 9.666, -8.642], [2.645, 9.665, -8.646], [1.996, 7.572, -7.563], [5.712, 7.574, -7.564], [5.766, 3.864, -7.616], [1.943, 3.861, -7.616], [1.915, -0.001, -7.427], [5.793, 0.002, -7.426], [3.853, 0.018, -6.052], [3.854, 3.902, -6.182], [3.854, 7.671, -6.071], [-0.0, 0.0, -6.053], [0.001, 3.862, -6.212], [-0.001, 7.685, -6.104], [3.854, 1.927, -4.769], [3.854, 5.781, -4.769], [3.854, 9.634, -4.769], [0.0, 1.927, -4.769], [0.0, 5.781, -4.769], [0.0, 9.634, -4.769], [5.781, 9.634, -3.406], [5.781, 1.927, -3.406], [5.781, 5.781, -3.406], [1.927, 9.634, -3.406], [1.927, 1.927, -3.406], [1.927, 5.781, -3.406], [5.781, 0.0, -2.044], [5.781, 3.854, -2.044], [5.781, 7.708, -2.044], [1.927, 0.0, -2.044], [1.927, 3.854, -2.044], [1.927, 7.708, -2.044], [0.0, 7.708, -0.681], [0.0, 0.0, -0.681], [0.0, 3.854, -0.681], [3.854, 7.708, -0.681], [3.854, 0.0, -0.681], [3.854, 3.854, -0.681], [0.0, 9.634, 0.681], [0.0, 1.927, 0.681], [0.0, 5.781, 0.681], [3.854, 9.634, 0.681], [3.854, 1.927, 0.681], [3.854, 5.781, 0.681], [1.927, 5.781, 2.044], [1.927, 9.634, 2.044], [1.927, 1.927, 2.044], [5.781, 5.781, 2.044], [5.781, 9.634, 2.044], [5.781, 1.927, 2.044], [1.927, 7.708, 3.406], [1.927, 0.0, 3.406], [1.927, 3.854, 3.406], [5.781, 7.708, 3.406], [5.781, 0.0, 3.406], [5.781, 3.854, 3.406], [3.854, 3.854, 4.769], [3.854, 7.708, 4.769], [3.854, 0.0, 4.769], [7.708, 3.854, 4.769], [7.708, 7.708, 4.769], [7.708, 0.0, 4.769], [3.853, 5.779, 6.139], [3.852, 9.622, 6.137], [3.852, 1.938, 6.141], [7.706, 5.779, 6.139], [7.707, 9.622, 6.137], [7.706, 1.938, 6.141], [5.78, 5.778, 7.484], [1.926, 9.641, 7.486], [1.926, 5.778, 7.484], [5.78, 9.641, 7.486], [1.926, 1.922, 7.493], [5.78, 1.921, 7.493], [5.78, 11.557, 8.834], [1.926, 11.558, 8.834], [1.926, 7.69, 8.869], [5.78, 7.692, 8.869], [1.926, 3.872, 8.879], [5.78, 3.87, 8.879], [0.001, 11.549, 10.171], [3.854, 11.549, 10.171], [3.853, 7.69, 10.226], [-0.0, 7.69, 10.226], [3.854, 3.882, 10.238], [-0.0, 3.882, 10.238], [3.85, 1.866, 11.6], [-0.004, 1.866, 11.6], [3.847, 9.683, 11.617], [7.7, 9.683, 11.617], [7.704, 5.786, 11.816], [3.85, 5.787, 11.816], [1.921, 8.124, 12.847], [5.775, 8.124, 12.847], [1.923, 3.362, 12.882], [5.777, 3.362, 12.882], [3.853, 0.043, 13.808], [-0.001, 0.043, 13.807], [-0.002, 5.784, 14.518], [3.852, 5.784, 14.518], [3.852, 8.736, 15.133], [-0.002, 8.736, 15.132], [3.853, 2.983, 15.172], [-0.0, 2.983, 15.173], [5.781, 1.461, 15.565], [1.927, 1.461, 15.565], [5.778, 7.365, 15.893], [1.925, 7.365, 15.893], [1.925, 4.419, 16.96], [1.924, 10.279, 16.794], [5.781, 4.419, 16.959], [5.778, 10.279, 16.794], [3.851, 7.36, 18.057], [3.852, 1.552, 17.94], [-0.002, 7.362, 18.056], [-0.002, 1.553, 17.94], [3.854, 4.384, 19.14], [3.853, 10.2, 19.075], [-0.0, 4.39, 19.146], [-0.0, 10.199, 19.074], [1.922, 5.855, 19.726], [1.925, 0.086, 19.697], [5.783, 5.855, 19.726], [5.779, 0.086, 19.697], [1.922, 2.896, 20.807], [1.931, 8.715, 20.829], [5.781, 2.896, 20.807], [5.771, 8.715, 20.829], [3.852, 5.776, 21.915], [3.851, 0.017, 21.987], [-0.002, 5.799, 21.952], [-0.002, 0.018, 21.982]]}, "structure_relaxed_in_r2scan": {"lattice_angstrom": [[7.707, 0.0, 0.0], [0.0, 11.561, 0.0], [0.001, -1.039, 38.377]], "species": ["Si", "Si", "Si", "Si", "Si", "Si", "Si", "Si", "Gd", "Gd", "Gd", "Gd", "Gd", "Gd", "Gd", "Gd", "P", "P", "P", "P", "P", "P", "Gd", "Gd", "Ga", "Ga", "Ga", "Ga", "Ga", "Ga", "P", "P", "P", "P", "P", "P", "Ga", "Ga", "Ga", "Ga", "Ga", "Ga", "P", "P", "P", "P", "P", "P", "Ga", "Ga", "Ga", "Ga", "Ga", "Ga", "P", "P", "P", "P", "P", "P", "Ga", "Ga", "Ga", "Ga", "Ga", "Ga", "P", "P", "P", "P", "P", "P", "Ga", "Ga", "Ga", "Ga", "Ga", "Ga", "P", "P", "P", "P", "P", "P", "Ga", "Ga", "Ga", "Ga", "Ga", "Ga", "P", "P", "P", "P", "P", "P", "Ga", "Ga", "Ga", "Ga", "Ga", "Ga", "P", "P", "P", "P", "P", "P", "Ga", "Ga", "Ga", "Ga", "Ga", "Ga", "P", "P", "P", "P", "P", "P", "Gd", "Gd", "Gd", "Gd", "Gd", "Gd", "Gd", "Gd", "Si", "Si", "Si", "Si", "Si", "Si", "Si", "Si", "Gd", "Gd", "Gd", "Gd", "Gd", "Gd", "Gd", "Gd", "Si", "Si", "Si", "Si", "Si", "Si", "Si", "Si", "Gd", "Gd", "Gd", "Gd", "Gd", "Gd", "Gd", "Gd"], "cartesian_positions_angstrom": [[3.853, 3.967, -15.214], [-0.0, 4.014, -15.22], [-0.001, 9.832, -15.099], [3.853, 9.852, -15.064], [5.724, 8.333, -14.573], [1.983, 8.332, -14.573], [5.791, 2.568, -14.557], [1.915, 2.567, -14.557], [5.716, 5.489, -13.558], [1.99, 5.489, -13.557], [5.747, 11.237, -13.232], [1.96, 11.237, -13.232], [-0.0, 8.248, -12.55], [7.707, 2.92, -12.225], [3.853, 2.81, -12.236], [3.854, 8.194, -12.174], [5.815, 1.406, -10.998], [1.892, 1.407, -10.997], [3.854, 5.43, -11.182], [7.706, 5.581, -11.48], [5.921, 9.456, -10.858], [1.786, 9.456, -10.858], [-0.0, -0.174, -9.797], [7.708, 7.603, -9.374], [1.986, 5.501, -9.551], [5.721, 5.501, -9.55], [5.097, 1.859, -8.794], [2.61, 1.86, -8.793], [5.084, 9.561, -8.64], [2.622, 9.561, -8.639], [1.961, 7.605, -7.454], [5.746, 7.604, -7.455], [5.758, 3.837, -7.685], [1.947, 3.838, -7.684], [1.932, -0.026, -7.484], [5.775, -0.027, -7.484], [3.854, 0.004, -6.074], [3.853, 3.897, -6.239], [3.854, 7.669, -6.08], [-0.0, -0.001, -6.103], [-0.001, 3.854, -6.274], [-0.0, 7.722, -6.09], [3.854, 1.927, -4.769], [3.854, 5.781, -4.769], [3.854, 9.634, -4.769], [0.0, 1.927, -4.769], [0.0, 5.781, -4.769], [0.0, 9.634, -4.769], [5.781, 9.634, -3.406], [5.781, 1.927, -3.406], [5.781, 5.781, -3.406], [1.927, 9.634, -3.406], [1.927, 1.927, -3.406], [1.927, 5.781, -3.406], [5.781, 0.0, -2.044], [5.781, 3.854, -2.044], [5.781, 7.708, -2.044], [1.927, 0.0, -2.044], [1.927, 3.854, -2.044], [1.927, 7.708, -2.044], [0.0, 7.708, -0.681], [0.0, 0.0, -0.681], [0.0, 3.854, -0.681], [3.854, 7.708, -0.681], [3.854, 0.0, -0.681], [3.854, 3.854, -0.681], [0.0, 9.634, 0.681], [0.0, 1.927, 0.681], [0.0, 5.781, 0.681], [3.854, 9.634, 0.681], [3.854, 1.927, 0.681], [3.854, 5.781, 0.681], [1.927, 5.781, 2.044], [1.927, 9.634, 2.044], [1.927, 1.927, 2.044], [5.781, 5.781, 2.044], [5.781, 9.634, 2.044], [5.781, 1.927, 2.044], [1.927, 7.708, 3.406], [1.927, 0.0, 3.406], [1.927, 3.854, 3.406], [5.781, 7.708, 3.406], [5.781, 0.0, 3.406], [5.781, 3.854, 3.406], [3.854, 3.854, 4.769], [3.854, 7.708, 4.769], [3.854, 0.0, 4.769], [7.708, 3.854, 4.769], [7.708, 7.708, 4.769], [7.708, 0.0, 4.769], [3.854, 5.782, 6.143], [3.854, 9.627, 6.142], [3.854, 1.933, 6.139], [7.708, 5.782, 6.143], [7.708, 9.627, 6.142], [7.708, 1.933, 6.139], [5.781, 5.779, 7.503], [1.927, 9.644, 7.506], [1.927, 5.779, 7.503], [5.781, 9.644, 7.506], [1.927, 1.917, 7.501], [5.781, 1.917, 7.501], [5.781, 11.563, 8.857], [1.927, 11.563, 8.857], [1.927, 7.698, 8.884], [5.781, 7.698, 8.884], [1.927, 3.859, 8.875], [5.781, 3.859, 8.875], [0.0, 11.56, 10.21], [3.854, 11.559, 10.21], [3.854, 7.706, 10.246], [0.0, 7.706, 10.246], [3.854, 3.854, 10.235], [0.0, 3.855, 10.236], [3.854, 1.882, 11.63], [0.0, 1.882, 11.631], [3.854, 9.687, 11.64], [7.708, 9.687, 11.64], [7.708, 5.769, 11.815], [3.854, 5.766, 11.814], [1.927, 8.084, 12.883], [5.781, 8.084, 12.883], [1.928, 3.447, 12.918], [5.781, 3.447, 12.918], [3.855, 0.028, 13.851], [0.001, 0.028, 13.85], [0.001, 5.782, 14.551], [3.854, 5.783, 14.55], [3.854, 8.724, 15.187], [0.0, 8.723, 15.19], [3.854, 2.988, 15.243], [0.0, 2.988, 15.242], [5.781, 1.474, 15.613], [1.928, 1.474, 15.613], [5.781, 7.356, 15.969], [1.928, 7.356, 15.969], [1.929, 4.418, 17.049], [1.927, 10.278, 16.877], [5.78, 4.418, 17.049], [5.781, 10.278, 16.877], [3.854, 7.363, 18.163], [3.854, 1.543, 18.011], [0.001, 7.37, 18.162], [0.0, 1.549, 18.011], [3.854, 4.382, 19.262], [3.854, 10.186, 19.2], [0.0, 4.391, 19.26], [0.0, 10.195, 19.196], [1.924, 5.856, 19.845], [1.925, 0.084, 19.801], [5.784, 5.856, 19.845], [5.784, 0.084, 19.801], [1.925, 2.884, 20.926], [1.934, 8.705, 20.986], [5.783, 2.884, 20.926], [5.774, 8.705, 20.986], [3.854, 5.788, 22.069], [3.854, -0.013, 22.129], [0.0, 5.832, 22.082], [0.0, 0.003, 22.126]]}}], "notes_on_the_results": {"known_limit": "Where our DFT code holds a lanthanide's 4f shell in the core, it uses pslibrary's PAW files with an added f projector. That projector was set by agreement with VASP, so a repeat in VASP isn't wholly independent. ", "notes": ["in cells 1 and 2 the two interfaces together are rich in the semiconductor's anions, as the search could choose among a face's endings and add atoms; a real contact with fewer to draw on could have another barrier", "in all of its cells the two crystals have mixed, so the interface isn't abrupt: the barrier there is that of the mixed layer found, and not of the contact's own crystal and face, and the interface energy includes the heat of that reaction, as far as this thin cell and short search let it go", "the search could add or remove atoms at the chemical potentials given, as if from a reservoir, and the interface energy includes what that gained; had the two crystals been their only source, with pure elements left over, the same cells would give 0.81 J/m², or less if those elements reacted in turn"]}, "run_times": ["structure search with the learned potential PET-MAD, 4 runs (110 to 160 atoms): 624 to 783 s each on 16 vCPUs (AMD EPYC, Intel Xeon).", "r²SCAN relaxation in our DFT code, 2 runs (110 to 160 atoms): 206 to 2,547 s each on 16 vCPUs (AMD EPYC, Intel Xeon).", "r²SCAN single point in our DFT code, 2 runs (110 to 160 atoms): 426 to 753 s each on 16 vCPUs (AMD EPYC)."]}